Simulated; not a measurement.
{"material": "amorphous Nb₀.₈Y₀.₂O₂.₃ on Ga₂AsSb", "family": "amorphous insulators on silicon, germanium and other cubic channels", "design": {"channel": "Ga2AsSb", "host": "Nb", "guest": "Y", "share": 0.2, "nitrogen": 0}, "what": "one periodic stack of amorphous Nb₀.₈Y₀.₂O₂.₃ and Ga₂AsSb(001), with two interfaces", "formula": "Ga48Nb32Y8As20O104Sb20", "method": "A stack is periodic, with two abrupt interfaces on Ga₂AsSb(001), and has no native oxide, interlayer, hydrogen or fixed charge. Both of the channel's faces end in Ga. The insulator has just enough extra anions to take the electrons of the faces' cut bonds. The channel is an unstrained, ordered cell of eight atoms, and not a random alloy. The insulator was melted and quenched between the faces by the learned potential PET-MAD, with every mass set to 25 u, under restraints that keep the channel whole, its back bonds free of anions, the anions apart and the film unpolarised. Then r²SCAN relaxed it for up to about eight steps at one k-point, with the channel's inner planes held, and lined up the two sides by the potentials at their atoms. The insulator's edges are medians over 6 cells of the glass alone, which PET-MAD quenched and r²SCAN relaxed. They are from PBE0 with 1/ε∞ of exact exchange, in one snapshot of PET-MAD's zero-point and 300 K vibrations. The channel's edges are HSE06's at r²SCAN's lattice, with the valence edge raised as spin–orbit coupling raises r²SCAN's. The code is our DFT code, but for the channel's lattice and spin–orbit shift and the glass's ε∞, which are VASP's.", "check_against_measurements": {"summary": "This method failed its check, against internal photoemission from one group on 12 channels and photoemission from seven groups on silicon. Between channels, a change in the insulator's conduction edge over the channel's valence edge was 0.68 eV off (root mean square), where 0.5 was allowed and predicting no change gives 0.70. A change of insulator was 0.69 eV off for electrons, against 0.64, and 0.87 for holes, against 0.92. Without silica, both were about twice as far off as predicting no change. Against internal photoemission, the conduction edges of insulators other than silica lay 0.5 eV too low on silicon, on average, and 0.5 eV too high on germanium. Barriers for holes were 0.7 eV too high on average, and Al₂O₃'s and HfO₂'s on silicon 0.9 to 2.3 eV too high. Nine of the alloy channels weren't compared, SiGe among them. The channel's gap, which the barrier for electrons subtracts, is unchecked, as are the density, the permittivity and the bonds.", "properties": {}}, "caveats": ["The potential feels no long-range field, and it sets where the ions near the interface end up, and so the interface's dipole. Melting eight pairs again in r²SCAN moved their mean barriers by up to 0.7 eV, and the standard errors leave that out.", "A stack has a gap if r²SCAN gives it over 0.3 eV at its one k-point. The others are averaged in, and the mean is unsound if they are the majority.", "By our own rule, a cell is partly crystallised if its cations' strongest Bragg peak is over half a perfect crystal's. Glassy ones have 0.15 to 0.4 of it, and some lie between.", "The hybrid's gaps of these glasses can miss those of real films by about 2 eV either way. Silica's is 9.9 eV against a measured 8.9 (Afanas'ev and Stesmans, 2000)."], "this_stack": {"electron_barrier_ev": 1.466, "hole_barrier_ev": 3.431, "r2scan_gap_at_one_k_point_ev": 1.329}, "mean_of_all_stacks": {"electron_barrier_ev": 1.167, "hole_barrier_ev": 3.73, "percent_with_a_gap": 100.0}, "partly_crystallised": false, "strongest_bragg_peak_of_the_cations": 0.28, "mean_atom_of_the_channel_faces": {"bonds_to_insulator_anions": 2.062, "bonds_to_insulator_cations": 0.062, "bonds_along_the_face": 0.0, "share_with_under_four_bonds": 0.0}, "largest_force_left_ev_angstrom": 0.111, "quench_ps": 14.4, "structure_from_learned_potential": {"lattice_angstrom": [[11.814, 0.0, 0.0], [0.0, 11.814, 0.0], [0.0, 0.0, 33.647]], "sites_fractional": [["Ga", 0.0187, 0.0195, 0.4251], ["Ga", 0.2224, 0.2493, 0.4371], ["Ga", 0.037, 0.5436, 0.443], ["Ga", 0.2169, 0.7642, 0.4387], ["Ga", 0.5396, 0.0169, 0.4335], ["Ga", 0.7242, 0.2416, 0.4413], ["Ga", 0.5335, 0.5272, 0.443], ["Ga", 0.7198, 0.7319, 0.4457], ["As", 0.1222, 0.3882, 0.3963], ["Sb", 0.3771, 0.1301, 0.3979], ["As", 0.1234, 0.8785, 0.3875], ["Sb", 0.3756, 0.6367, 0.4015], ["As", 0.6243, 0.3812, 0.3981], ["Sb", 0.8671, 0.1413, 0.3928], ["As", 0.6327, 0.87, 0.3949], ["Sb", 0.8725, 0.6292, 0.3995], ["Ga", 0.0133, 0.2584, 0.3511], ["Ga", 0.2483, 0.0068, 0.3502], ["Ga", 0.0028, 0.7466, 0.3504], ["Ga", 0.2489, 0.5068, 0.3536], ["Ga", 0.5087, 0.2537, 0.3526], ["Ga", 0.7434, 0.0001, 0.3509], ["Ga", 0.5078, 0.7496, 0.3524], ["Ga", 0.7446, 0.5017, 0.3531], ["As", 0.125, 0.125, 0.3072], ["Sb", 0.375, 0.375, 0.3072], ["As", 0.125, 0.625, 0.3072], ["Sb", 0.375, 0.875, 0.3072], ["As", 0.625, 0.125, 0.3072], ["Sb", 0.875, 0.375, 0.3072], ["As", 0.625, 0.625, 0.3072], ["Sb", 0.875, 0.875, 0.3072], ["Ga", 0.0087, 0.0, 0.2633], ["Ga", 0.2413, 0.25, 0.2633], ["Ga", 0.0087, 0.5, 0.2633], ["Ga", 0.2413, 0.75, 0.2633], ["Ga", 0.5087, 0.0, 0.2633], ["Ga", 0.7413, 0.25, 0.2633], ["Ga", 0.5087, 0.5, 0.2633], ["Ga", 0.7413, 0.75, 0.2633], ["As", 0.125, 0.375, 0.2194], ["Sb", 0.375, 0.125, 0.2194], ["As", 0.125, 0.875, 0.2194], ["Sb", 0.375, 0.625, 0.2194], ["As", 0.625, 0.375, 0.2194], ["Sb", 0.875, 0.125, 0.2194], ["As", 0.625, 0.875, 0.2194], ["Sb", 0.875, 0.625, 0.2194], ["Ga", 0.0087, 0.25, 0.1756], ["Ga", 0.2413, 0.0, 0.1756], ["Ga", 0.0087, 0.75, 0.1756], ["Ga", 0.2413, 0.5, 0.1756], ["Ga", 0.5087, 0.25, 0.1756], ["Ga", 0.7413, 0.0, 0.1756], ["Ga", 0.5087, 0.75, 0.1756], ["Ga", 0.7413, 0.5, 0.1756], ["As", 0.125, 0.125, 0.1317], ["Sb", 0.375, 0.375, 0.1317], ["As", 0.125, 0.625, 0.1317], ["Sb", 0.375, 0.875, 0.1317], ["As", 0.625, 0.125, 0.1317], ["Sb", 0.875, 0.375, 0.1317], ["As", 0.625, 0.625, 0.1317], ["Sb", 0.875, 0.875, 0.1317], ["Ga", 0.0045, 0.0053, 0.0877], ["Ga", 0.2463, 0.2452, 0.0893], ["Ga", 0.0062, 0.5031, 0.0851], ["Ga", 0.2387, 0.7478, 0.0866], ["Ga", 0.5124, 0.9982, 0.0882], ["Ga", 0.7416, 0.2505, 0.0864], ["Ga", 0.5074, 0.504, 0.0877], ["Ga", 0.748, 0.7397, 0.0877], ["As", 0.1443, 0.3714, 0.0447], ["Sb", 0.3943, 0.1391, 0.0444], ["As", 0.1223, 0.8825, 0.0445], ["Sb", 0.3736, 0.6247, 0.0413], ["As", 0.6311, 0.3874, 0.044], ["Sb", 0.8741, 0.1256, 0.0402], ["As", 0.6234, 0.8668, 0.047], ["Sb", 0.8949, 0.6472, 0.0401], ["Ga", 0.0393, 0.2379, 0.0042], ["Ga", 0.2437, 0.0174, 0.0106], ["Ga", 0.005, 0.8359, 0.9841], ["Ga", 0.2901, 0.4591, 0.9978], ["Ga", 0.5022, 0.2899, 0.9986], ["Ga", 0.7656, 0.9552, 0.005], ["Ga", 0.5216, 0.7404, 0.9996], ["Ga", 0.7302, 0.5429, 0.0054], ["O", 0.7176, 0.8891, 0.7136], ["Nb", 0.4629, 0.927, 0.8144], ["Nb", 0.8522, 0.8133, 0.7155], ["Y", 0.5072, 0.5945, 0.5408], ["O", 0.2798, 0.9361, 0.7948], ["O", 0.5742, 0.2057, 0.7881], ["O", 0.6153, 0.6257, 0.9805], ["Nb", 0.6177, 0.1187, 0.7472], ["Nb", 0.5644, 0.2953, 0.6008], ["O", 0.0949, 0.8605, 0.8412], ["O", 0.0055, 0.2885, 0.539], ["O", 0.055, 0.0426, 0.6192], ["O", 0.6213, 0.6331, 0.4704], ["O", 0.0167, 0.0572, 0.7127], ["Nb", 0.3612, 0.8655, 0.9164], ["Y", 0.1078, 0.9398, 0.674], ["Nb", 0.3932, 0.3417, 0.5136], ["O", 0.1406, 0.126, 0.9824], ["O", 0.779, 0.4723, 0.7488], ["Nb", 0.4299, 0.7266, 0.6339], ["O", 0.6526, 0.5863, 0.8531], ["O", 0.4988, 0.9546, 0.4827], ["Nb", 0.6973, 0.7469, 0.844], ["O", 0.0832, 0.075, 0.5404], ["O", 0.2579, 0.0895, 0.5938], ["O", 0.0527, 0.7088, 0.9595], ["O", 0.6412, 0.249, 0.5575], ["O", 0.4586, 0.7815, 0.9499], ["Nb", 0.098, 0.9319, 0.5813], ["Nb", 0.4127, 0.2478, 0.8081], ["O", 0.4077, 0.3846, 0.9692], ["Y", 0.642, 0.5074, 0.7934], ["O", 0.3063, 0.0864, 0.5062], ["Nb", 0.2792, 0.7916, 0.7489], ["O", 0.8488, 0.7663, 0.8466], ["O", 0.9485, 0.8489, 0.6758], ["Nb", 0.9435, 0.0733, 0.7584], ["O", 0.9927, 0.2378, 0.7579], ["O", 0.3108, 0.6456, 0.7268], ["O", 0.8571, 0.8391, 0.9936], ["O", 0.4648, 0.399, 0.7909], ["O", 0.6981, 0.3155, 0.6345], ["O", 0.9339, 0.6766, 0.7431], ["O", 0.301, 0.5707, 0.8007], ["Nb", 0.1925, 0.262, 0.8697], ["O", 0.2584, 0.8805, 0.7055], ["O", 0.182, 0.5932, 0.8709], ["Nb", 0.4188, 0.3741, 0.903], ["O", 0.4819, 0.4659, 0.4909], ["O", 0.3491, 0.4939, 0.5511], ["O", 0.0115, 0.4546, 0.7151], ["O", 0.5351, 0.4509, 0.5899], ["O", 0.0455, 0.056, 0.8031], ["Nb", 0.1681, 0.5072, 0.8245], ["Nb", 0.5993, 0.0794, 0.9273], ["O", 0.2459, 0.756, 0.9195], ["O", 0.986, 0.3212, 0.9619], ["O", 0.8562, 0.4984, 0.6588], ["O", 0.3678, 0.4076, 0.7147], ["O", 0.7668, 0.6736, 0.7], ["Nb", 0.8352, 0.3872, 0.6214], ["O", 0.6989, 0.3551, 0.8271], ["O", 0.9684, 0.4819, 0.4879], ["O", 0.9122, 0.9023, 0.7619], ["Nb", 0.1395, 0.0419, 0.9314], ["O", 0.798, 0.2987, 0.4857], ["O", 0.6462, 0.1136, 0.4573], ["O", 0.6835, 0.1436, 0.8846], ["O", 0.7927, 0.8037, 0.4883], ["O", 0.2142, 0.5203, 0.9555], ["O", 0.3446, 0.5847, 0.6289], ["Y", 0.1006, 0.2135, 0.5907], ["O", 0.0874, 0.1567, 0.8964], ["O", 0.5202, 0.135, 0.6126], ["O", 0.4705, 0.0012, 0.9166], ["O", 0.5234, 0.581, 0.7488], ["O", 0.1295, 0.1186, 0.4508], ["O", 0.3482, 0.1085, 0.6678], ["Nb", 0.3889, 0.044, 0.6165], ["O", 0.146, 0.838, 0.6195], ["O", 0.4171, 0.7502, 0.5224], ["O", 0.096, 0.3751, 0.8539], ["O", 0.1273, 0.6562, 0.4597], ["Nb", 0.0979, 0.3351, 0.7353], ["O", 0.4181, 0.3279, 0.6449], ["O", 0.4436, 0.0782, 0.8252], ["O", 0.5021, 0.2724, 0.8659], ["O", 0.2731, 0.9651, 0.9584], ["O", 0.7832, 0.1108, 0.7508], ["O", 0.5437, 0.9869, 0.7583], ["O", 0.688, 0.6956, 0.7865], ["Nb", 0.143, 0.6259, 0.9253], ["O", 0.3998, 0.2908, 0.5681], ["Nb", 0.8742, 0.9156, 0.513], ["Nb", 0.382, 0.5182, 0.754], ["Nb", 0.384, 0.898, 0.5175], ["Nb", 0.3754, 0.2495, 0.6965], ["O", 0.6932, 0.9977, 0.9587], ["Nb", 0.8968, 0.3769, 0.5191], ["Y", 0.5792, 0.6059, 0.9145], ["O", 0.3622, 0.2163, 0.7576], ["O", 0.5064, 0.7298, 0.6795], ["Y", 0.985, 0.7529, 0.8028], ["O", 0.9622, 0.8676, 0.5572], ["O", 0.0287, 0.9433, 0.9419], ["O", 0.4865, 0.2335, 0.4959], ["O", 0.3217, 0.3624, 0.8489], ["O", 0.9881, 0.959, 0.4761], ["O", 0.203, 0.3698, 0.6056], ["O", 0.1852, 0.3961, 0.7748], ["Nb", 0.6717, 0.3055, 0.8756], ["O", 0.2848, 0.2775, 0.9159], ["O", 0.5916, 0.4073, 0.912], ["Y", 0.5896, 0.7669, 0.7372], ["O", 0.4106, 0.5251, 0.8992], ["O", 0.4549, 0.9829, 0.5584], ["O", 0.2589, 0.8891, 0.4713], ["O", 0.6433, 0.7656, 0.8955], ["O", 0.201, 0.2633, 0.7004], ["O", 0.7904, 0.4886, 0.9574], ["O", 0.5338, 0.1962, 0.7068], ["O", 0.2323, 0.9888, 0.8862], ["Y", 0.5913, 0.0962, 0.5228], ["Nb", 0.3419, 0.4345, 0.6044], ["O", 0.2452, 0.1686, 0.8289], ["O", 0.5571, 0.2044, 0.9567], ["O", 0.2207, 0.9039, 0.543], ["O", 0.2609, 0.3194, 0.4845], ["O", 0.0441, 0.5744, 0.8064], ["O", 0.6103, 0.8854, 0.8266], ["O", 0.826, 0.3365, 0.894], ["O", 0.4035, 0.8488, 0.8625], ["O", 0.3851, 0.8843, 0.6277], ["Nb", 0.1713, 0.9864, 0.8301], ["Nb", 0.868, 0.5502, 0.716], ["O", 0.53, 0.7036, 0.5945], ["Nb", 0.1739, 0.0254, 0.4979], ["O", 0.9515, 0.2899, 0.6237], ["O", 0.0018, 0.5342, 0.9121], ["O", 0.434, 0.8033, 0.7744], ["Nb", 0.9074, 0.4219, 0.9307], ["O", 0.1391, 0.7728, 0.767], ["O", 0.831, 0.4401, 0.5672], ["O", 0.7711, 0.0207, 0.5269]]}, "structure_after_r2scan": {"lattice_angstrom": [[11.814, 0.0, 0.0], [0.0, 11.814, 0.0], [0.0, 0.0, 33.647]], "sites_fractional": [["Ga", 0.0125, 0.0098, 0.4247], ["Ga", 0.219, 0.2397, 0.4359], ["Ga", 0.0343, 0.5332, 0.4421], ["Ga", 0.2136, 0.755, 0.4369], ["Ga", 0.5352, 0.0093, 0.4327], ["Ga", 0.7201, 0.2336, 0.441], ["Ga", 0.5297, 0.5176, 0.4412], ["Ga", 0.7164, 0.7231, 0.4461], ["As", 0.1207, 0.3824, 0.396], ["Sb", 0.3759, 0.1255, 0.3975], ["As", 0.1201, 0.8734, 0.3867], ["Sb", 0.3745, 0.6323, 0.4008], ["As", 0.623, 0.3752, 0.3973], ["Sb", 0.8658, 0.1368, 0.393], ["As", 0.6318, 0.8645, 0.395], ["Sb", 0.8699, 0.6236, 0.4], ["Ga", 0.0107, 0.2552, 0.3507], ["Ga", 0.2457, 0.0039, 0.35], ["Ga", 0.9983, 0.7421, 0.3501], ["Ga", 0.2465, 0.5039, 0.3532], ["Ga", 0.5066, 0.2504, 0.3519], ["Ga", 0.7412, 0.9975, 0.3509], ["Ga", 0.5062, 0.7471, 0.3519], ["Ga", 0.7429, 0.4992, 0.3527], ["As", 0.125, 0.125, 0.3072], ["Sb", 0.375, 0.375, 0.3072], ["As", 0.125, 0.625, 0.3072], ["Sb", 0.375, 0.875, 0.3072], ["As", 0.625, 0.125, 0.3072], ["Sb", 0.875, 0.375, 0.3072], ["As", 0.625, 0.625, 0.3072], ["Sb", 0.875, 0.875, 0.3072], ["Ga", 0.0087, 0.0, 0.2633], ["Ga", 0.2413, 0.25, 0.2633], ["Ga", 0.0087, 0.5, 0.2633], ["Ga", 0.2413, 0.75, 0.2633], ["Ga", 0.5087, 0.0, 0.2633], ["Ga", 0.7413, 0.25, 0.2633], ["Ga", 0.5087, 0.5, 0.2633], ["Ga", 0.7413, 0.75, 0.2633], ["As", 0.125, 0.375, 0.2194], ["Sb", 0.375, 0.125, 0.2194], ["As", 0.125, 0.875, 0.2194], ["Sb", 0.375, 0.625, 0.2194], ["As", 0.625, 0.375, 0.2194], ["Sb", 0.875, 0.125, 0.2194], ["As", 0.625, 0.875, 0.2194], ["Sb", 0.875, 0.625, 0.2194], ["Ga", 0.0087, 0.25, 0.1756], ["Ga", 0.2413, 0.0, 0.1756], ["Ga", 0.0087, 0.75, 0.1756], ["Ga", 0.2413, 0.5, 0.1756], ["Ga", 0.5087, 0.25, 0.1756], ["Ga", 0.7413, 0.0, 0.1756], ["Ga", 0.5087, 0.75, 0.1756], ["Ga", 0.7413, 0.5, 0.1756], ["As", 0.125, 0.125, 0.1317], ["Sb", 0.375, 0.375, 0.1317], ["As", 0.125, 0.625, 0.1317], ["Sb", 0.375, 0.875, 0.1317], ["As", 0.625, 0.125, 0.1317], ["Sb", 0.875, 0.375, 0.1317], ["As", 0.625, 0.625, 0.1317], ["Sb", 0.875, 0.875, 0.1317], ["Ga", 0.0028, 0.0078, 0.088], ["Ga", 0.2469, 0.2441, 0.0889], ["Ga", 0.005, 0.5031, 0.0855], ["Ga", 0.2378, 0.7483, 0.0867], ["Ga", 0.5132, 0.9973, 0.0881], ["Ga", 0.7412, 0.2509, 0.0863], ["Ga", 0.5055, 0.5053, 0.088], ["Ga", 0.7491, 0.7394, 0.0878], ["As", 0.1409, 0.3702, 0.0445], ["Sb", 0.394, 0.1357, 0.0435], ["As", 0.1183, 0.8815, 0.045], ["Sb", 0.373, 0.6254, 0.0408], ["As", 0.6266, 0.3861, 0.0442], ["Sb", 0.8739, 0.1271, 0.0391], ["As", 0.6234, 0.8638, 0.0465], ["Sb", 0.8943, 0.644, 0.0399], ["Ga", 0.0417, 0.2351, 0.0026], ["Ga", 0.2439, 0.0117, 0.0109], ["Ga", 0.9971, 0.8315, 0.9865], ["Ga", 0.2849, 0.4589, 0.9988], ["Ga", 0.4966, 0.2899, 0.9984], ["Ga", 0.7636, 0.9574, 0.0051], ["Ga", 0.525, 0.7348, 0.9983], ["Ga", 0.7285, 0.5368, 0.0061], ["O", 0.7099, 0.8789, 0.7147], ["Nb", 0.4573, 0.9227, 0.8126], ["Nb", 0.8445, 0.8035, 0.7164], ["Y", 0.503, 0.5829, 0.5372], ["O", 0.2738, 0.9274, 0.7963], ["O", 0.5668, 0.2067, 0.7886], ["O", 0.6183, 0.6195, 0.9784], ["Nb", 0.612, 0.1202, 0.7479], ["Nb", 0.5575, 0.2817, 0.5992], ["O", 0.0878, 0.8541, 0.8423], ["O", 0.996, 0.2769, 0.5383], ["O", 0.0449, 0.0354, 0.619], ["O", 0.6156, 0.6234, 0.4698], ["O", 0.0031, 0.0495, 0.7131], ["Nb", 0.3592, 0.8589, 0.9151], ["Y", 0.0958, 0.935, 0.6735], ["Nb", 0.3878, 0.3301, 0.5118], ["O", 0.1434, 0.1217, 0.9821], ["O", 0.7691, 0.4635, 0.7482], ["Nb", 0.4296, 0.7105, 0.6313], ["O", 0.6315, 0.5858, 0.8515], ["O", 0.493, 0.9444, 0.4816], ["Nb", 0.6889, 0.7409, 0.8424], ["O", 0.0804, 0.0658, 0.5399], ["O", 0.2451, 0.0634, 0.5942], ["O", 0.0582, 0.7109, 0.9613], ["O", 0.6342, 0.2358, 0.5562], ["O", 0.4585, 0.7704, 0.9479], ["Nb", 0.0971, 0.9258, 0.581], ["Nb", 0.4014, 0.2417, 0.8081], ["O", 0.4002, 0.3841, 0.9694], ["Y", 0.6302, 0.5009, 0.7929], ["O", 0.3002, 0.0762, 0.5049], ["Nb", 0.2716, 0.7885, 0.748], ["O", 0.8412, 0.7518, 0.8454], ["O", 0.9398, 0.8395, 0.6764], ["Nb", 0.9357, 0.0646, 0.7599], ["O", 0.9927, 0.2285, 0.7587], ["O", 0.3022, 0.6414, 0.7265], ["O", 0.8479, 0.8442, 0.9869], ["O", 0.4517, 0.3945, 0.7905], ["O", 0.6917, 0.3041, 0.6327], ["O", 0.9253, 0.6672, 0.7436], ["O", 0.292, 0.5667, 0.8005], ["Nb", 0.1843, 0.2561, 0.8697], ["O", 0.249, 0.8783, 0.7052], ["O", 0.1739, 0.5872, 0.8711], ["Nb", 0.4101, 0.3707, 0.904], ["O", 0.4773, 0.4527, 0.4884], ["O", 0.3441, 0.4816, 0.5484], ["O", 0.0027, 0.4444, 0.7158], ["O", 0.5275, 0.4367, 0.5875], ["O", 0.0401, 0.0475, 0.8036], ["Nb", 0.162, 0.4998, 0.8255], ["Nb", 0.5913, 0.081, 0.9273], ["O", 0.2458, 0.7493, 0.9175], ["O", 0.0017, 0.3068, 0.9559], ["O", 0.846, 0.4874, 0.6592], ["O", 0.3599, 0.4002, 0.7136], ["O", 0.7588, 0.6646, 0.7001], ["Nb", 0.8283, 0.3776, 0.6209], ["O", 0.6899, 0.3544, 0.8279], ["O", 0.9658, 0.4721, 0.4874], ["O", 0.9052, 0.8935, 0.7627], ["Nb", 0.1405, 0.0343, 0.9321], ["O", 0.7884, 0.2945, 0.4859], ["O", 0.6423, 0.1048, 0.4568], ["O", 0.6762, 0.1447, 0.8847], ["O", 0.7911, 0.7893, 0.4894], ["O", 0.2081, 0.5183, 0.9563], ["O", 0.3403, 0.5722, 0.6262], ["Y", 0.0906, 0.2035, 0.5896], ["O", 0.0881, 0.1346, 0.8913], ["O", 0.5108, 0.123, 0.6109], ["O", 0.4666, 0.995, 0.9171], ["O", 0.5117, 0.5725, 0.7482], ["O", 0.1258, 0.109, 0.4494], ["O", 0.3441, 0.1011, 0.666], ["Nb", 0.3823, 0.0277, 0.6154], ["O", 0.1417, 0.8328, 0.6201], ["O", 0.4109, 0.7385, 0.5209], ["O", 0.0851, 0.3683, 0.8547], ["O", 0.1251, 0.6466, 0.4579], ["Nb", 0.0936, 0.3268, 0.7353], ["O", 0.4116, 0.3185, 0.6438], ["O", 0.4398, 0.0734, 0.8246], ["O", 0.4924, 0.2719, 0.8665], ["O", 0.2726, 0.9557, 0.9587], ["O", 0.7769, 0.1057, 0.7533], ["O", 0.5363, 0.9916, 0.7588], ["O", 0.6815, 0.6863, 0.7846], ["Nb", 0.1372, 0.6232, 0.9261], ["O", 0.3922, 0.2779, 0.5668], ["Nb", 0.8708, 0.9041, 0.513], ["Nb", 0.3698, 0.5103, 0.7536], ["Nb", 0.3766, 0.8861, 0.5154], ["Nb", 0.3702, 0.2426, 0.6946], ["O", 0.684, 0.0084, 0.9611], ["Nb", 0.8909, 0.3697, 0.5183], ["Y", 0.5628, 0.61, 0.9135], ["O", 0.3556, 0.2106, 0.7576], ["O", 0.5078, 0.7077, 0.6762], ["Y", 0.98, 0.7439, 0.803], ["O", 0.9597, 0.862, 0.5576], ["O", 0.0297, 0.9385, 0.9433], ["O", 0.4802, 0.2206, 0.4948], ["O", 0.3097, 0.3579, 0.8486], ["O", 0.9838, 0.9491, 0.4758], ["O", 0.1983, 0.3567, 0.6037], ["O", 0.1823, 0.3907, 0.7742], ["Nb", 0.6634, 0.3066, 0.8766], ["O", 0.2731, 0.2749, 0.9162], ["O", 0.5834, 0.4113, 0.9119], ["Y", 0.5833, 0.751, 0.7346], ["O", 0.3973, 0.5198, 0.8982], ["O", 0.4434, 0.971, 0.5575], ["O", 0.2545, 0.8794, 0.4702], ["O", 0.6406, 0.7642, 0.894], ["O", 0.1956, 0.254, 0.7003], ["O", 0.8039, 0.4616, 0.965], ["O", 0.5262, 0.1956, 0.7067], ["O", 0.2346, 0.9762, 0.8866], ["Y", 0.5859, 0.0829, 0.5215], ["Nb", 0.3365, 0.4227, 0.6016], ["O", 0.2435, 0.1623, 0.829], ["O", 0.5449, 0.2098, 0.9539], ["O", 0.2133, 0.8912, 0.5412], ["O", 0.2547, 0.3081, 0.4836], ["O", 0.0382, 0.5655, 0.8063], ["O", 0.6047, 0.8785, 0.8239], ["O", 0.8169, 0.3392, 0.8943], ["O", 0.4045, 0.8431, 0.8614], ["O", 0.3873, 0.8708, 0.6282], ["Nb", 0.1654, 0.9795, 0.832], ["Nb", 0.8601, 0.5399, 0.716], ["O", 0.529, 0.6884, 0.5918], ["Nb", 0.168, 0.0158, 0.4963], ["O", 0.9443, 0.2801, 0.6239], ["O", 0.9945, 0.5352, 0.9143], ["O", 0.4296, 0.8031, 0.7708], ["Nb", 0.9109, 0.4117, 0.9309], ["O", 0.132, 0.7704, 0.7668], ["O", 0.8259, 0.4314, 0.5672], ["O", 0.7646, 0.0072, 0.526]]}, "definitions": "The barrier for holes is the channel's valence edge less the insulator's, and that for electrons is the insulator's conduction edge less the channel's. By our own rule, the glass's valence edge passes over one filled level for every 20 anions, which in oxides usually puts it 0.2 to 0.7 eV under the highest, and with nitrogen can put it further. Its conduction edge passes over up to as many empty levels that are spread over fewer than ten atoms.", "run_times": ["r²SCAN and HSE06 on the channel's crystal in our DFT code (8 atoms): 91 s on 16 vCPUs (AMD EPYC).", "melt, quench and vibrations of the glass with PET-MAD, 6 runs (99 atoms): 2,454 to 2,585 s each on 4 vCPUs (AMD EPYC).", "r²SCAN relaxation of the glass in our DFT code, 6 runs (99 atoms): 217 to 1,347 s each on 16 vCPUs (AMD EPYC, Intel Xeon).", "levels of the glass in our DFT code, once with HSE06 and twice with dielectric-dependent PBE0, 6 runs (99 atoms): 314 to 1,065 s each on 16 vCPUs (AMD EPYC, Intel Xeon).", "melt and quench of the insulator on the channel with PET-MAD, 10 runs (232 atoms): 1,134 to 1,478 s each on 16 vCPUs (AMD EPYC).", "r²SCAN relaxation of the stack in our DFT code, 10 runs (232 atoms): 359 to 1,336 s each on 16 vCPUs (AMD EPYC, Intel Xeon)."]}